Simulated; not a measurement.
{"formula": "Sn4GeTe5", "space_group": "R-3m", "property": "band gap", "method": {"name": "HSE06, without phonons or spin–orbit coupling, but for the values that name the coupling", "program": "dft", "known_error": "In our tests on 27 semiconductors to which it gave under 1 eV, HSE06 missed the measured gap by 0.2 eV on average."}, "notes": ["The change that spin–orbit coupling makes to the gap is from HSE06 made self-consistent with it.", "In our tests on 16 gaps under 4 eV, HSE06 with the coupling was 0.2 eV narrower than measured on average, and it can be 1 eV narrower in an ionic crystal.", "Coordinates of k are in the reciprocal axes of the conventional cell.", "The remaining notes are on the crystal's structure and ground state.", "The ground state's two gaps alone don't show whether spin–orbit coupling has inverted the bands."], "caution": "Some of these results are doubtful; see the notes after them.", "values": {"band_gap_eV": 0.19, "gap_type": "direct", "valence_top_at": "zone-boundary point k = (0, 0, 1.5)", "conduction_bottom_at": "zone-boundary point k = (0, 0, 1.5)", "least_direct_gap_eV": 0.19, "band_gap_with_spin_orbit_eV": 0.0}, "structure": {"cell": {"a": 4.417, "c": 54.267}, "sites": [["Sn", "6c", 0, 0, 0.2009], ["Sn", "6c", 0, 0, 0.3974], ["Ge", "3a", 0, 0, 0], ["Te", "3b", 0, 0, 0.5], ["Te", "6c", 0, 0, 0.0983], ["Te", "6c", 0, 0, 0.3034]], "relaxed_in": "r²SCAN+rVV10", "starting_structure": "a calculated one from the Alexandria database"}, "ground_state": {"method": "r²SCAN+rVV10", "program": "dft", "energy_above_hull_meV_per_atom": 14, "band_gap_eV": 0.06, "band_gap_with_spin_orbit_eV": 0.09, "magnetic_order": "none"}, "notes_on_the_results": {"notes": ["With the coupling, any gap is under 0.05 eV."]}, "run_times": {"this_property": ["HSE06 single point with band energies, 7 runs (10 atoms): from 24 s (49 k-points, bands at 3 k-points) to 44 s (64 k-points, bands at 5 k-points) on 16 vCPUs (AMD EPYC), summing to 3.8 min.", "HSE06+SOC single point with band energies (10 atoms, 49 k-points, bands at 3 k-points): 2.8 min on 32 vCPUs (AMD EPYC).", "Together these used 2.5 vCPU-hours."]}}